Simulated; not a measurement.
{"formula": "Ti5RhIr4", "space_group": "P4/mmm", "property": "orbital make-up of the electronic states", "method": {"name": "r²SCAN, with Löwdin's projections of the states", "program": "our DFT code", "known_error": "In our tests on 61 crystals, our DFT code and VASP agreed within 0.05 eV on a centre and 1 point on a share nine times in ten, but another choice of orbitals often changes a share by 10 to 60% of itself, and typically moves a centre by 0.1 eV, or by 0.3 for an early metal's d and 0.7 for a metal's p."}, "notes": ["Our DFT code projects the states on free atoms' orbitals, made orthogonal by Löwdin's method, and our own script averages over energy, so counts and shares are approximate.", "A shell's centre is the mean energy of the middle 80% of its filled states, over all its element's atoms, and its marks are the means around their 10% and 90% points. Its count includes its share of the bonds, so a formally empty shell has one too.", "Energies are from the Fermi level, and states are counted down to −12 eV, or −17 for Ti 3d. A shell may have gaps between its marks, so its centre is a mean and needn't be a level. Weight in a distant band can pull a mark far out, and the centre too.", "Densities of states are of both spins, and are converged to about 5%, except beside narrow peaks and in dips. Those at the Fermi level are averaged over about 0.1 eV, so beside a steep edge they take in its tail.", "The rest of the states lies in shells that aren't named, such as most elements' outer s, or in no orbital, as between the atoms. Most metals' empty p shells aren't projected on, so their neighbours' counts and shares take in part of that weight.", "These states are calculated without spin–orbit coupling, which would split Ir 5d."], "values": {"filled_shells": {"Ti 3d": {"electrons_per_atom": 2.8, "centre_eV": -2.82, "lower_mark_eV": -5.3, "upper_mark_eV": -0.3}, "Rh 4d": {"electrons_per_atom": 8.3, "centre_eV": -3.37, "lower_mark_eV": -4.8, "upper_mark_eV": -1.7}, "Ir 5d": {"electrons_per_atom": 8.0, "centre_eV": -3.69, "lower_mark_eV": -5.4, "upper_mark_eV": -1.8}}, "states_at_the_fermi_level_per_eV_per_atom": 0.94, "mean_states_per_eV_per_atom_in_ranges_from_the_fermi_level": {"−1.5 to 0 eV": 0.53, "−0.3 to 0 eV": 0.81, "0 to 0.3 eV": 1.01, "0 to 1.5 eV": 1.28}, "shares_at_the_fermi_level_percent": {"Ti 3d": 68, "Ir 5d": 16, "Rh 4d": 5, "the rest": 12}, "states_at_the_fermi_level_per_eV_per_atom_of_its_element": {"Ti 3d": 1.27, "Rh 4d": 0.43, "Ir 5d": 0.37}}, "structure": {"cell": {"a": 2.928, "c": 17.303}, "sites": [["Ti", "1a", 0, 0, 0], ["Ti", "2g", 0, 0, 0.2007], ["Ti", "2g", 0, 0, 0.4008], ["Rh", "1d", 0.5, 0.5, 0.5], ["Ir", "2h", 0.5, 0.5, 0.1013], ["Ir", "2h", 0.5, 0.5, 0.3011]], "relaxed_in": "r²SCAN", "starting_structure": "a calculated one from the Alexandria database"}, "ground_state": {"method": "r²SCAN", "program": "our DFT code", "energy_above_hull_meV_per_atom": 27, "magnetic_order": "none"}, "notes_on_the_results": {"notes": ["Within 1.5 eV of the Fermi level the density of states, per eV and atom and averaged over about 0.1 eV, is highest (1.73) at the upper end of that range. Within 1.5 eV of the Fermi level it is lowest (0.40) at −0.75 eV."]}, "run_times": {"this_property": ["Our DFT code, r²SCAN single point with density of states (10 atoms, 432 k-points, 1,936-point k-mesh for the density of states): 17 s on 16 vCPUs (AMD EPYC)."]}}